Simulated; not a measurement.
{"material": "amorphous SiO₂/largely crystalline HfO₂ with an oxide layer of 75% Mg and 25% W", "family": "dipole layers between amorphous silica and largely crystalline hafnia", "design": {"dopant": "Mg", "codopant": "W", "share": 25}, "added_cations_1e14_per_cm2": {"Mg": 5.44, "W": 1.81}, "method": "Learned potentials made this structure. NEP89 quenched the two films, and PET-MAD relaxed them, and then, with every mass set to 25 u, melted the middle of the stack at 5000 K, held it at 3200 K for 4.5 ps, cooled it to 1400 K in 9 ps and then to 100 K, and relaxed it. r²SCAN at 500 eV (PAW, Γ point, dipole correction) then relaxed it for up to 12 steps, towards 0.12 eV/Å. Atoms tagged 0 stayed where the potentials put them, and those tagged 2 moved as one body. The undoped stacks' and crystalline oxides' values were calculated beforehand in the DFT code, with the same PAW files. A threshold shift is the vacuum step of a blank, which is the same stack with a layer of HfO₂, less this stack's.", "check_against_measurements": "This method missed its check: for six elements, differences between mean shifts were 0.32 V off, where 0.25 was allowed and predicting no change gives 0.44. That supports a large change's direction, and not its size. The other quantities are unchecked. No measured shift was compared for W.", "limits": "There is no silicon channel, gate metal or fixed charge, and the layer was put at the interface by hand. The potentials have no explicit long-range electrostatics. PET-MAD's energies favour large dipoles more than r²SCAN's do, so it probably exaggerates differences between layers. The slab's free faces can set its gap. The melt's height is fixed by an assumed volume for each oxide, which the added thickness mostly repeats.", "note": "This is one small glass. Its step scatters from glass to glass by 0.6 to 1.2 V, depending on the layer, so only the mean of many is a prediction. A state's shares are as the DFT code divides it among the atoms, and another division would give other shares.", "zero_of_the_shifts": "The blank only adds HfO₂ to HfO₂, which should shift nothing, yet its vacuum step lies 0.26 ± 0.05 V from that of the stack with no layer, for an unknown cause. So the zero of these shifts is unsure by about that much, and those from the blank were mostly more negative than the measured ones. This layer's mean shift is negative from the blank and positive from the stack with no layer, so the calculation doesn't show which way it moves a threshold.", "threshold_shift_of_all_cells_V": {"mean": -0.252, "standard_error": 0.067, "cells": 127, "mean_from_the_stack_with_no_layer": 0.016}, "r2SCAN": {"vacuum_step_hafnia_less_silica_eV": -1.327, "slab_gap_eV": 3.661, "highest_filled_state_shares": {"O": 0.92, "Si": 0.01, "Hf": 0.05, "Mg": 0.01, "W": 0.0}, "lowest_empty_state_shares": {"O": 0.4, "Si": 0.0, "Hf": 0.09, "Mg": 0.02, "W": 0.49}, "threshold_shift_V": -0.503, "largest_force_left_eV_per_angstrom": 1.285, "dopants": {"Mg": {"effective_coordination_number": 4.03, "oxygen_bond_angstrom": 2.011, "share_of_its_oxygens_on_Si": 0.57, "share_of_its_oxygens_on_Hf": 0.43}, "W": {"effective_coordination_number": 3.9, "oxygen_bond_angstrom": 1.779, "share_of_its_oxygens_on_Si": 0.0, "share_of_its_oxygens_on_Hf": 0.5}}, "Si_O_Si_bridges": 41, "oxygens_on_one_Si": 14, "O_O_bonds": 0}, "structure_from_the_learned_potentials": {"cell_angstrom": [10.5, 10.5, 29.0], "elements": "O O Si O O Si O O O O Si Si O Si O O Si Si Si O Si O O O Si Si O O O O Si Si O O O O Si O O O O O Si O Si Si O Si O O O O Si O O O O O O O O Si O Si Si Si O O Si O O O O O Hf O O O O O O Hf Hf Hf Hf O Hf Hf O O O O O O O Hf O Hf O O O O O O Hf O Hf Hf O O Hf O Hf O O O O O Hf Hf Hf O O Hf O O O Hf O O O Hf Hf O O Hf O O O O Hf Hf O O Mg O O O O O O Mg Mg O Mg W O O Mg O O O W Mg", "tags": "10011100110111100111001010010100011010000001010000110001011001111111010121122121211112211111222221211221122211222122111111112222111221221211222211111111111111111111", "positions_angstrom": [[2.534, 3.253, 11.963], [4.109, 6.675, 7.571], [1.584, 4.051, 8.094], [9.039, 9.49, 12.525], [7.152, 4.628, 11.22], [1.515, 4.267, 11.254], [2.352, 7.379, 5.818], [8.678, 5.124, 7.711], [3.918, 1.695, 10.465], [8.72, 3.311, 9.752], [1.629, 8.667, 6.538], [7.669, 3.108, 10.992], [3.653, 4.53, 14.246], [1.504, 8.938, 9.707], [2.489, 2.264, 14.809], [1.655, 8.47, 8.165], [7.398, 9.168, 8.627], [2.052, 7.255, 12.223], [9.38, 9.887, 11.038], [1.603, 5.732, 11.939], [3.836, 0.393, 6.396], [2.869, 3.189, 7.626], [2.003, 7.135, 15.556], [0.127, 3.354, 7.93], [0.084, 5.911, 18.87], [7.943, 5.652, 6.347], [7.91, 9.407, 5.527], [3.521, 7.443, 12.969], [6.96, 10.434, 7.707], [4.77, 9.805, 10.128], [5.672, 6.67, 7.991], [6.789, 10.482, 6.086], [5.194, 10.15, 5.846], [2.187, 10.396, 9.798], [2.384, 7.948, 10.712], [5.534, 3.272, 6.752], [1.137, 1.353, 14.751], [0.074, 8.82, 6.05], [6.182, 8.06, 8.687], [6.534, 6.389, 6.66], [7.602, 4.289, 5.475], [2.514, 9.981, 6.144], [3.943, 3.288, 6.397], [6.545, 2.038, 10.711], [9.007, 8.393, 6.253], [3.952, 2.923, 14.452], [3.984, 0.674, 8.002], [2.973, 6.073, 6.565], [8.116, 2.613, 7.378], [3.692, 1.853, 5.642], [0.129, 3.533, 11.545], [1.77, 4.4, 9.669], [9.042, 3.619, 8.226], [3.614, 4.779, 5.743], [7.008, 1.477, 5.442], [5.47, 6.589, 11.416], [8.846, 6.849, 5.7], [1.078, 8.137, 13.086], [8.462, 2.612, 12.344], [8.65, 8.45, 7.851], [5.913, 5.393, 8.959], [3.719, 0.384, 9.567], [9.927, 0.932, 10.983], [9.991, 2.155, 12.084], [4.043, 2.84, 11.572], [5.806, 5.255, 10.602], [9.098, 5.198, 15.243], [4.635, 4.192, 10.949], [7.038, 2.917, 6.212], [7.896, 9.721, 10.113], [1.665, 5.462, 7.316], [4.613, 2.364, 13.046], [0.415, 6.007, 23.552], [8.814, 7.815, 17.857], [2.834, 4.118, 19.323], [8.055, 7.748, 21.543], [5.334, 0.753, 21.738], [3.968, 0.715, 17.894], [8.099, 2.496, 23.497], [3.908, 9.513, 19.924], [0.409, 2.507, 23.557], [8.57, 0.757, 16.143], [2.472, 7.729, 19.423], [7.71, 7.822, 19.443], [5.239, 6.133, 18.121], [0.408, 9.51, 23.558], [6.807, 4.248, 23.125], [5.236, 2.297, 17.69], [6.615, 9.658, 19.684], [1.998, 4.498, 17.386], [1.488, 9.636, 18.961], [3.8, 7.872, 18.006], [8.055, 4.246, 21.539], [8.099, 9.493, 23.503], [5.334, 4.253, 21.735], [1.557, 7.758, 23.129], [0.084, 0.755, 21.741], [7.892, 0.857, 19.43], [2.805, 7.764, 21.542], [3.986, 2.404, 19.904], [9.276, 0.642, 17.992], [8.055, 0.745, 21.545], [5.334, 7.756, 21.737], [9.098, 2.536, 19.949], [2.622, 0.797, 19.46], [0.082, 7.758, 21.742], [4.219, 2.504, 22.024], [6.805, 7.748, 23.128], [4.439, 9.4, 15.219], [6.3, 7.512, 14.255], [1.555, 0.758, 23.132], [8.104, 5.992, 23.498], [9.47, 2.502, 22.026], [0.72, 7.31, 18.242], [5.658, 2.501, 23.552], [2.85, 9.509, 23.502], [9.707, 9.612, 15.94], [9.863, 4.605, 18.158], [8.052, 4.266, 19.326], [10.178, 9.172, 17.926], [2.86, 5.518, 15.869], [6.656, 0.606, 17.511], [1.422, 5.656, 19.765], [5.17, 9.498, 18.275], [2.806, 4.256, 21.539], [2.855, 6.008, 23.493], [2.853, 2.511, 23.5], [9.472, 6.002, 22.026], [6.29, 7.876, 17.906], [9.312, 6.159, 19.908], [3.915, 6.049, 19.798], [9.468, 9.505, 22.029], [6.804, 0.748, 23.129], [0.14, 1.795, 15.996], [5.662, 6.002, 23.549], [4.222, 6.005, 22.02], [6.789, 5.908, 19.561], [0.084, 4.253, 21.741], [6.794, 2.654, 19.017], [9.207, 9.45, 19.854], [1.56, 4.255, 23.127], [4.218, 9.505, 22.027], [5.657, 9.501, 23.555], [2.805, 0.762, 21.545], [0.53, 3.11, 17.443], [10.467, 8.991, 10.202], [4.916, 2.626, 15.741], [7.966, 2.611, 15.597], [6.487, 4.798, 14.252], [5.617, 9.625, 12.552], [4.509, 4.136, 18.142], [5.083, 6.034, 13.468], [6.275, 0.228, 11.033], [4.666, 6.084, 16.235], [4.51, 8.26, 11.312], [7.615, 4.397, 15.538], [1.572, 2.424, 18.987], [0.207, 1.644, 13.428], [2.578, 8.66, 14.561], [7.236, 10.239, 14.938], [7.066, 4.773, 17.274], [1.471, 10.29, 14.675], [5.929, 9.212, 14.273], [10.297, 9.221, 14.0]]}, "structure_after_r2SCAN": {"cell_angstrom": [10.5, 10.5, 29.0], "elements": "O O Si O O Si O O O O Si Si O Si O O Si Si Si O Si O O O Si Si O O O O Si Si O O O O Si O O O O O Si O Si Si O Si O O O O Si O O O O O O O O Si O Si Si Si O O Si O O O O O Hf O O O O O O Hf Hf Hf Hf O Hf Hf O O O O O O O Hf O Hf O O O O O O Hf O Hf Hf O O Hf O Hf O O O O O Hf Hf Hf O O Hf O O O Hf O O O Hf Hf O O Hf O O O O Hf Hf O O Mg O O O O O O Mg Mg O Mg W O O Mg O O O W Mg", "tags": "10011100110111100111001010010100011010000001010000110001011001111111010121122121211112211111222221211221122211222122111111112222111221221211222211111111111111111111", "positions_angstrom": [[2.545, 3.12, 11.817], [4.109, 6.675, 7.571], [1.584, 4.051, 8.094], [8.911, 9.527, 12.48], [7.106, 4.629, 11.21], [1.508, 4.205, 11.269], [2.352, 7.379, 5.818], [8.678, 5.124, 7.711], [3.988, 1.684, 10.345], [8.78, 3.348, 9.781], [1.629, 8.667, 6.538], [7.649, 3.137, 10.948], [3.517, 4.562, 13.967], [1.491, 8.923, 9.701], [2.488, 2.224, 14.438], [1.655, 8.47, 8.165], [7.398, 9.168, 8.627], [2.012, 7.222, 12.142], [9.352, 9.889, 11.011], [1.662, 5.66, 11.942], [3.836, 0.393, 6.396], [2.869, 3.189, 7.626], [1.631, 6.924, 15.127], [0.127, 3.354, 7.93], [-0.5, 6.287, 18.354], [7.943, 5.652, 6.347], [7.91, 9.407, 5.527], [3.44, 7.54, 12.938], [6.96, 10.434, 7.707], [4.777, 9.769, 10.087], [5.672, 6.67, 7.991], [6.789, 10.482, 6.086], [5.194, 10.15, 5.846], [2.194, 10.371, 9.837], [2.38, 7.871, 10.621], [5.534, 3.272, 6.752], [1.248, 1.246, 14.687], [0.074, 8.82, 6.05], [6.182, 8.06, 8.687], [6.534, 6.389, 6.66], [7.602, 4.289, 5.475], [2.514, 9.981, 6.144], [3.943, 3.288, 6.397], [6.561, 2.06, 10.59], [9.007, 8.393, 6.253], [3.912, 2.992, 14.157], [3.984, 0.674, 8.002], [2.973, 6.073, 6.565], [8.116, 2.613, 7.378], [3.692, 1.853, 5.642], [0.143, 3.49, 11.762], [1.664, 4.372, 9.68], [9.042, 3.619, 8.226], [3.614, 4.779, 5.743], [7.008, 1.477, 5.442], [5.451, 6.639, 11.423], [8.846, 6.849, 5.7], [0.919, 8.112, 12.796], [8.375, 2.586, 12.337], [8.65, 8.45, 7.851], [5.913, 5.393, 8.959], [3.72, 0.341, 9.54], [9.972, 0.926, 11.05], [9.907, 2.121, 12.153], [4.083, 2.858, 11.403], [5.777, 5.308, 10.605], [8.829, 6.107, 15.029], [4.566, 4.254, 10.81], [7.038, 2.917, 6.212], [7.891, 9.764, 10.088], [1.665, 5.462, 7.316], [4.712, 2.416, 12.851], [-0.159, 6.38, 23.048], [8.191, 8.224, 17.361], [2.22, 4.506, 18.846], [7.482, 8.122, 21.039], [4.761, 1.126, 21.234], [3.176, 1.073, 17.399], [7.526, 2.87, 22.994], [3.29, 9.844, 19.414], [-0.164, 2.881, 23.053], [8.845, 1.221, 15.288], [1.896, 8.07, 18.916], [7.105, 8.205, 18.978], [4.74, 6.514, 17.635], [-0.166, 9.883, 23.054], [6.234, 4.621, 22.621], [4.588, 2.615, 17.448], [6.029, 9.949, 19.285], [1.33, 4.648, 16.983], [0.857, 9.96, 18.555], [3.155, 8.146, 17.442], [7.482, 4.619, 21.036], [7.526, 9.867, 23.0], [4.761, 4.626, 21.231], [0.984, 8.132, 22.625], [-0.489, 1.128, 21.237], [7.265, 1.181, 18.874], [2.231, 8.137, 21.038], [3.449, 2.818, 19.349], [8.539, 0.99, 17.249], [7.481, 1.118, 21.041], [4.761, 8.129, 21.233], [8.544, 2.873, 19.397], [1.953, 1.121, 18.976], [-0.491, 8.131, 21.238], [3.646, 2.877, 21.52], [6.232, 8.122, 22.624], [4.412, 9.686, 15.299], [6.397, 7.917, 14.313], [0.982, 1.131, 22.628], [7.531, 6.366, 22.994], [8.897, 2.876, 21.522], [0.123, 7.677, 17.722], [5.085, 2.874, 23.048], [2.277, 9.883, 22.998], [9.571, 9.855, 15.496], [9.28, 4.966, 17.686], [7.49, 4.633, 18.883], [9.581, 9.531, 17.495], [2.624, 5.433, 15.59], [5.738, 0.946, 17.411], [0.84, 6.047, 19.26], [4.56, 9.892, 17.774], [2.232, 4.629, 21.035], [2.282, 6.381, 22.989], [2.279, 2.884, 22.997], [8.899, 6.375, 21.522], [5.688, 8.254, 17.479], [8.75, 6.552, 19.409], [3.36, 6.396, 19.312], [8.895, 9.878, 21.526], [6.23, 1.121, 22.625], [0.409, 1.749, 16.005], [5.088, 6.375, 23.045], [3.649, 6.378, 21.516], [6.183, 6.292, 19.132], [-0.489, 4.626, 21.237], [6.195, 3.102, 18.611], [8.607, 9.911, 19.347], [0.986, 4.629, 22.623], [3.644, 9.878, 21.524], [5.084, 9.874, 23.052], [2.232, 1.135, 21.042], [-0.117, 3.328, 17.263], [10.446, 9.017, 10.17], [4.801, 2.799, 15.476], [8.42, 3.259, 15.496], [6.446, 4.996, 14.032], [5.403, 9.792, 12.569], [3.764, 4.614, 17.414], [4.958, 6.279, 13.682], [6.226, 0.272, 10.995], [4.358, 6.495, 15.626], [4.45, 8.273, 11.294], [7.614, 4.931, 15.339], [0.936, 2.809, 18.823], [-0.119, 1.572, 13.656], [2.548, 8.518, 14.589], [7.079, 10.84, 14.697], [6.663, 5.259, 16.901], [1.544, 10.196, 14.484], [5.872, 9.569, 14.278], [10.189, 9.0, 13.858]]}, "run_times": ["melt and quench of 2 cells with the learned potential PET-MAD, 64 runs (164 atoms): 1,999 to 5,488 s each on 4 vCPUs (AMD EPYC, Intel Xeon).", "r²SCAN relaxation, 128 runs (164 atoms): 104 to 896 s each on 16 vCPUs (AMD EPYC, Intel Xeon).", "HSE06 single point, 4 runs (164 atoms): 408 to 715 s each on 16 vCPUs (AMD EPYC, Intel Xeon)."]}